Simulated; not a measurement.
{"property": "binding energies and charge levels of a defect pair", "host": "4H-SiC", "formula": "SiC", "space_group": "P6_3mc", "defect": "Mg on a site of Si next to S on a site of C", "symbol": "Mg_Si–S_C", "method": "The defects' values and the gaps are calculated by DFT, and not measured. The main ones are the hybrid HSE06's, with r²SCAN's beside them where those were obtained. The program is the DFT code, a plane-wave PAW code, at 420 eV, with one mean-value k-point in each supercell. In every functional the cell is held at r²SCAN's lattice, and the host's sites and the distances between them are r²SCAN's. At each charge r²SCAN relaxed many starts in the small cell (sites, bonds made or broken, spins and random moves), and the best of those in the main cell. HSE06 then relaxed the best few at the charges that might be stable, with further starts where a carrier might settle on one atom. In the main cell the lowest states' energies add r²SCAN's change from that k-point to a 2×2×2 mesh. Charged cells have Kumagai and Oba's correction (Phys. Rev. B 89, 195205), by our own code, with the static permittivity. Band edges are the perfect crystal's in the same functional, a hybrid's from a coarse mesh plus r²SCAN's change to a fine one, and they aren't shifted to the measured gap. As a check of the size, r²SCAN's lowest structures were relaxed again in the large cell. There is no spin–orbit coupling, dispersion term or vibrational energy. Each run's spin is collinear and fixed. Open shells with no net spin were tried only on dangling bonds in a covalent crystal, or where some moments had turned over by themselves. Holes on separate anions were mostly tried only with parallel spins, so their net spin is undecided.", "known_error": "Against 60 measured levels of pairs, most of them in Si and none a deep one in an oxide, this method's HSE06 missed by 0.09 eV on average and by at most 0.42, so close levels or spins may be in the wrong order, and 14 of the 60 came out metastable or at or beyond a band's edge. Against 18 measured binding energies HSE06 missed by 0.21 eV on average and by at most 0.74, nearly always binding too strongly. Other functionals' values weren't checked against measurements. Levels in wide-gap oxides and nitrides are probably less sure, since they move with the share of exact exchange. The large cell moved about 95% of r²SCAN's levels and bindings by 0.09 eV or less, though it tends to move a layered host's further. Searching 61 defects again, with three times the random moves, found a lower state in HSE06 for 5 of them, by 0.2 to 0.5 eV, and at 7 of 183 stable charges.", "definitions": "The two parts are nearest neighbours of their kinds of site, and an interstitial lies beside its partner or on an atom beside it. A binding energy is the separate parts' energy less the pair's, so it's positive where they attract. At a fixed charge the parts share it in the cheapest way that their counted states allow, which may leave a hole (h⁺) or an electron (e⁻) to the crystal. At a given Fermi level each has its own stable charge, and electrons come and go at that level. A neutral defect is the lowest of its neutral state and its charged ones with their carriers given to the crystal, at the band's edge or self-trapped. Each charge has the lowest sites, shape and spin that were found for it, so a level may join states on unlike sites. Levels are thermodynamic. Stable charges, structures and unlabelled values are HSE06's. A level at or just beyond an edge is of a localised state, and may lie inside the real gap, above all where HSE06's is too narrow. Another functional's values are for the same charges, from its own valence band, and may lie outside its own gap. They're left out where no such state was obtained in it, or its lowest isn't counted. A state isn't counted if a carrier has over 30% of its weight spread on the far half of the atoms, so shallow, hydrogen-like levels are missing, and such a donor or acceptor shows as charged across the gap. Nor is one in which the host breaks down at an extreme charge, by joining its anions with more holes than the parts bring or by further atoms leaving their sites, though most that have a milder charge's shape do count, as do most pairs with v_O at +2. Such states weren't searched in full. A state's energy is its cell's less the perfect cell's, with its electrons exchanged at the valence band's top and no reservoir for its atoms. Its nearest atoms are in Å from its middle. An atom's moment is the spin in its share of the cell, which can be a neighbour's dangling bond's. A small v is a vacancy.", "notes_with_values_in_HSE06_unless_they_name_another_method": [], "band_gap_eV": {"HSE06": 3.14, "r2SCAN": 2.6}, "binding_energies": {"at_fixed_charge": [{"reaction": "Mg_Si(-1) + S_C(+2) → Mg_Si–S_C(+1)", "binding_eV": {"HSE06": 1.85, "r2SCAN": 1.86, "r2SCAN_in_the_large_cell": 1.85}}, {"reaction": "Mg_Si(-2) + S_C(+2) → Mg_Si–S_C(0)", "binding_eV": {"HSE06": 2.62, "r2SCAN": 2.58, "r2SCAN_in_the_large_cell": 2.58}}], "by_fermi_level_in_HSE06": [{"fermi_level": "the valence band's top", "reaction": "Mg_Si(+1) + S_C(+2) + 2 e⁻ → Mg_Si–S_C(+1)", "binding_eV": {"HSE06": 0.84}}, {"fermi_level": "mid-gap", "reaction": "Mg_Si(-2) + S_C(+2) → Mg_Si–S_C(0)", "binding_eV": {"HSE06": 2.62}}, {"fermi_level": "the conduction band's bottom", "reaction": "Mg_Si(-2) + S_C(0) → Mg_Si–S_C(0) + 2 e⁻", "binding_eV": {"HSE06": 1.68}}], "between_neutral_defects_in_HSE06": {"binding_eV": {"HSE06": 6.12}, "with_their_carriers_in_the_crystal": []}, "further_apart_in_r2SCAN": {"charge": 0, "about": "Some pairings beyond nearest neighbours, on the nearest pair's kinds of site, each relaxed once at its spin, with no search. A negative energy means that it's bound more strongly.", "pairings": [{"sites_apart_Å": 3.15, "energy_above_the_nearest_pair_eV": {"r2SCAN": 0.55}}, {"sites_apart_Å": 3.61, "energy_above_the_nearest_pair_eV": {"r2SCAN": 1.05}}, {"sites_apart_Å": 4.4, "energy_above_the_nearest_pair_eV": {"r2SCAN": 1.2}}]}}, "stable_charges_in_HSE06": [1, 0], "charge_transition_levels": [{"transition": "(+1/0)", "above_valence_band_eV": {"HSE06": 0.38, "r2SCAN": 0.15, "r2SCAN_in_the_large_cell": 0.12}, "below_conduction_band_in_HSE06_eV": 2.76}], "levels_at_or_just_beyond_an_edge_in_HSE06": [{"transition": "(+2/+1)", "above_valence_band_eV": {"HSE06": -0.03, "r2SCAN": -0.26, "r2SCAN_in_the_large_cell": -0.2}, "below_conduction_band_in_HSE06_eV": 3.17}], "parts_alone": {"Mg_Si": {"stable_charges_in_HSE06": [1, 0, -1, -2], "charge_transition_levels": [{"transition": "(+1/0)", "above_valence_band_eV": {"HSE06": 0.32, "r2SCAN": 0.02, "r2SCAN_in_the_large_cell": 0.07}, "below_conduction_band_in_HSE06_eV": 2.82}, {"transition": "(0/-1)", "above_valence_band_eV": {"HSE06": 0.69, "r2SCAN": 0.43, "r2SCAN_in_the_large_cell": 0.44}, "below_conduction_band_in_HSE06_eV": 2.45}, {"transition": "(-1/-2)", "above_valence_band_eV": {"HSE06": 1.15, "r2SCAN": 0.88, "r2SCAN_in_the_large_cell": 0.84}, "below_conduction_band_in_HSE06_eV": 1.99}]}, "S_C": {"stable_charges_in_HSE06": [2, 1, 0], "charge_transition_levels": [{"transition": "(+2/+1)", "above_valence_band_eV": {"HSE06": 2.57, "r2SCAN": 2.08, "r2SCAN_in_the_large_cell": 2.08}, "below_conduction_band_in_HSE06_eV": 0.57}, {"transition": "(+1/0)", "above_valence_band_eV": {"HSE06": 2.77, "r2SCAN": 2.35, "r2SCAN_in_the_large_cell": 2.34}, "below_conduction_band_in_HSE06_eV": 0.37}]}}, "states": [{"method": "HSE06, with r²SCAN's change to the finer mesh in its energy", "charge": 4, "stable_for_fermi_levels_eV": null, "net_spin_μB": 0, "structure": "One Mg lies 0.58 Å from a 4-fold site of Si, with 4 C at 2.09 to 2.49 Å and 1 S at 2.38 Å. One S lies on a 4-fold site of C, with 3 Si at 2.17 to 2.18 Å and 1 Mg at 2.38 Å. Those two atoms are 2.38 Å apart.", "energy_eV": {"HSE06": -1934.665}, "of_which_Kumagai_Oba_correction_eV": 2.513}, {"method": "HSE06, with r²SCAN's change to the finer mesh in its energy", "charge": 3, "stable_for_fermi_levels_eV": null, "net_spin_μB": 1, "structure": "One Mg lies 0.63 Å from a 4-fold site of Si, with 4 C at 2.09 to 2.43 Å, 1 S at 2.39 Å and 3 Si at 2.70 to 2.71 Å. One S lies on a 4-fold site of C, with 3 Si at 2.18 to 2.19 Å and 1 Mg at 2.39 Å. Those two atoms are 2.39 Å apart. Its largest moments, in μB, are 0.53 on C, 0.52 on C and -0.49 on C. With opposed moments it may be a broken-symmetry stand-in, in which case the true spin state and the gaps to other spins may differ.", "energy_eV": {"HSE06": -1935.963}, "of_which_Kumagai_Oba_correction_eV": 1.604}, {"method": "HSE06, with r²SCAN's change to the finer mesh in its energy", "charge": 2, "stable_for_fermi_levels_eV": null, "net_spin_μB": 2, "structure": "One Mg lies 0.55 Å from a 4-fold site of Si, with 4 C at 2.06 to 2.53 Å and 1 S at 2.37 Å. One S lies on a 4-fold site of C, with 3 Si at 2.16 to 2.17 Å and 1 Mg at 2.37 Å. Those two atoms are 2.37 Å apart. Its largest moments, in μB, are 0.45 on C, 0.40 on C, 0.34 on C and 0.11 on Mg.", "energy_eV": {"HSE06": -1936.595}, "of_which_Kumagai_Oba_correction_eV": 0.761}, {"method": "HSE06, with r²SCAN's change to the finer mesh in its energy", "charge": 1, "stable_for_fermi_levels_eV": [0.0, 0.38], "net_spin_μB": 1, "structure": "One Mg lies 0.52 Å from a 4-fold site of Si, with 4 C at 2.02 to 2.57 Å and 1 S at 2.35 Å. One S lies on a 4-fold site of C, with 3 Si at 2.16 to 2.17 Å and 1 Mg at 2.35 Å. Those two atoms are 2.35 Å apart. Its largest moments, in μB, are 0.49 on C.", "energy_eV": {"HSE06": -1936.628}, "of_which_Kumagai_Oba_correction_eV": 0.226, "nearest_atoms": ["Mg 0.00 0.01 -1.18", "S 0.00 -0.01 1.18", "C 1.75 1.00 -1.37", "C -1.76 1.00 -1.37", "C -0.01 -2.08 -1.38", "Si 1.75 -1.00 1.95", "Si -1.76 -1.01 1.94", "Si 0.00 2.02 1.94", "C 0.00 0.01 -3.75"], "next_state_found": {"method": "HSE06, with r²SCAN's change to the finer mesh in its energy", "higher_by_eV": {"HSE06": 0.13}, "net_spin_μB": 1, "structure": "One S lies on a 4-fold site of C, with 3 Si at 2.15 to 2.16 Å and 1 Mg at 2.31 Å. One Mg lies 0.40 Å from a 4-fold site of Si, with 3 C at 2.01 to 2.11 Å and 1 S at 2.31 Å. Those two atoms are 2.31 Å apart. Its largest moments, in μB, are 0.53 on C."}}, {"method": "HSE06, with r²SCAN's change to the finer mesh in its energy", "charge": 0, "stable_for_fermi_levels_eV": [0.38, 3.14], "net_spin_μB": 0, "structure": "One Mg lies 0.49 Å from a 4-fold site of Si, with 4 C at 2.03 to 2.61 Å and 1 S at 2.34 Å. One S lies on a 4-fold site of C, with 3 Si at 2.15 to 2.16 Å and 1 Mg at 2.34 Å. Those two atoms are 2.34 Å apart.", "energy_eV": {"HSE06": -1936.246}, "of_which_Kumagai_Oba_correction_eV": 0, "nearest_atoms": ["Mg 0.00 0.00 -1.17", "S 0.00 0.00 1.17", "C -1.75 1.00 -1.38", "C -0.01 -2.01 -1.38", "C 1.75 1.01 -1.38", "Si 1.75 -1.01 1.92", "Si 0.00 2.02 1.92", "Si -1.75 -1.01 1.92", "C 0.00 0.00 -3.78"], "next_state_found": {"method": "HSE06, with r²SCAN's change to the finer mesh in its energy", "higher_by_eV": {"HSE06": 0.04}, "net_spin_μB": 0, "structure": "One Mg lies 0.39 Å from a 4-fold site of Si, with 3 C at 2.03 to 2.04 Å and 1 S at 2.30 Å. One S lies on a 4-fold site of C, with 3 Si at 2.14 to 2.16 Å and 1 Mg at 2.30 Å. Those two atoms are 2.30 Å apart."}}, {"method": "HSE06, with r²SCAN's change to the finer mesh in its energy", "charge": -1, "stable_for_fermi_levels_eV": null, "net_spin_μB": 1, "structure": "One S lies on a 4-fold site of C, with 3 Si at 2.13 to 2.26 Å and 1 Mg at 2.30 Å. One Mg lies 0.33 Å from a 4-fold site of Si, with 3 C at 2.03 to 2.04 Å and 1 S at 2.30 Å. Those two atoms are 2.30 Å apart. Its largest moments, in μB, are 0.23 on Si.", "energy_eV": {"HSE06": -1932.883}, "of_which_Kumagai_Oba_correction_eV": 0.072}, {"method": "HSE06, with r²SCAN's change to the finer mesh in its energy", "charge": -2, "stable_for_fermi_levels_eV": null, "net_spin_μB": 0, "structure": "One S lies on a 4-fold site of C, with 3 Si at 2.11 to 2.42 Å and 1 Mg at 2.29 Å. One Mg lies on a 4-fold site of Si, with 3 C at 2.03 to 2.05 Å and 1 S at 2.29 Å. Those two atoms are 2.29 Å apart. Of the host's other atoms, these have drawn together: Si–Si from 3.08 to 2.51 Å, Si–Si from 3.08 to 2.52 Å and Si–Si from 3.08 to 2.54 Å.", "energy_eV": {"HSE06": -1929.417}, "of_which_Kumagai_Oba_correction_eV": 0.44}], "search": {"charges_tried": [-2, -1, 0, 1, 2, 3, 4], "r2SCAN_relaxations_in_the_small_cell": 358, "r2SCAN_relaxations_in_the_main_cell": 33, "HSE06_relaxations": 17}, "host_crystal": {"lattice": "relaxed in r²SCAN", "primitive_cell_Å": ["3.0775 0.0000 0.0000", "-1.5388 2.6652 0.0000", "0.0000 0.0000 10.0765"], "atoms_Å": ["Si 0.0000 0.0000 10.0762", "Si 0.0000 0.0000 5.0380", "Si 0.0000 1.7768 2.5194", "Si 1.5388 0.8884 7.5577", "C 0.0000 0.0000 1.8885", "C 0.0000 0.0000 6.9268", "C 0.0000 1.7768 4.4143", "C 1.5388 0.8884 9.4526"], "static_permittivity_in_r2SCAN_xx_yy_zz": [9.7, 9.7, 10.4], "supercells": {"small": {"atoms": 96, "nearest_image_Å": 10.7}, "main": {"atoms": 160, "nearest_image_Å": 12.3, "matrix": [[0, 4, 0], [2, -1, -1], [-5, -2, 0]], "k_point": [0.188, 0.145, 0.25]}, "large": {"atoms": 320, "nearest_image_Å": 15.9}}}, "run_times": ["search of many r²SCAN relaxations, four at a time, in the small cell, 11 runs (96 atoms): 521 to 1,011 s each on 16 vCPUs (AMD EPYC, Intel Xeon).", "r²SCAN relaxation, in the main cell, 37 runs: 28 to 170 s each on 8 vCPUs (AMD EPYC, Intel Xeon).", "HSE06 band edges, in the primitive cell (8 atoms): 8 s on 32 vCPUs (AMD EPYC).", "r²SCAN band edges, in the primitive cell, 2 runs (8 atoms): 6 to 10 s each on 32 vCPUs (AMD EPYC).", "HSE06 relaxation, in the main cell, 18 runs: 5 to 11 s each on one H100.", "r²SCAN single point, in the main cell on 2×2×2 k-points, 39 runs: 34 to 275 s each on 16 vCPUs (AMD EPYC, Intel Xeon).", "r²SCAN single point, in the main cell, 16 runs: 16 to 62 s each on 8 vCPUs (AMD EPYC).", "r²SCAN relaxation, in the large cell: 31 s on 32 vCPUs (AMD EPYC).", "r²SCAN relaxation, in the large cell, 3 runs: 4 to 8 s each on one H100."]}